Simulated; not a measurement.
{"formula": "CsCl3", "space_group": "Pnma", "property": "spin–orbit splittings at the band edges", "method": {"name": "r²SCAN with spin–orbit coupling", "program": "dft", "known_error": "In our tests on 11 semiconductors with no atom heavier than tellurium, r²SCAN's split-off energies were typically 5% under the measured ones (in Carrier and Wei, arXiv:cond-mat/0403409), while its gaps are usually too narrow, and its spin splittings have had only one test against measurement (Sakano et al., arXiv:1205.3005)."}, "notes": ["The bands, and so the gap, were made self-consistent with spin–orbit coupling, with no atom moved.", "The crystal has an inversion, which with time reversal keeps every level twofold, so no band's spins are split.", "Coordinates of k are in the reciprocal axes of the conventional cell.", "The remaining notes are on the crystal's structure and ground state.", "DFT overbinds the Cl₃⁻ ion. In our test of the free ion, Cl⁻ and Cl₂ bind by 1.07 eV in CCSD(T), but by 1.50 in r²SCAN and 1.29 in HSE06. So a crystal that holds it can seem more stable than it is, by about that difference for each ion. In our tests on three salts of Br₃⁻ and I₃⁻, which are measured from the solid halogens, r²SCAN and HSE06 differed by under 0.1 eV, against 0.6 to 0.7 for those of F₃⁻.", "The gap of a halide in r²SCAN+rVV10 is typically 25 to 35% too narrow, by our tests."], "structure": {"cell": {"a": 8.947, "b": 6.252, "c": 9.337}, "sites": [["Cs", "4c", 0.1939, 0.25, 0.0502], ["Cl", "4c", 0.1122, 0.25, 0.5742], ["Cl", "4c", 0.3092, 0.25, 0.3949], ["Cl", "4c", 0.4417, 0.25, 0.7557]], "relaxed_in": "r²SCAN+rVV10", "starting_structure": "a calculated one, made by putting other elements into a structure from the Materials Project or the Crystallography Open Database and relaxing it with the learned potential PET-OMat"}, "values": {"r²SCAN_gap_without_the_coupling_eV": 2.85, "r²SCAN_gap_with_the_coupling_eV": 2.84, "valence_top_at": "Γ", "conduction_bottom_at": "near k = (0, 0, 0.42)", "valence_spin_splitting_meV": 0, "valence_spin_splitting_coefficient_α_eV_Å": 0, "conduction_spin_splitting_meV": 0, "conduction_spin_splitting_coefficient_α_eV_Å": 0}, "ground_state": {"method": "r²SCAN+rVV10", "program": "dft", "energy_above_hull_meV_per_atom": 0, "magnetic_order": "none"}, "notes_on_the_results": {"notes": ["Without the coupling, neither edge is a threefold level that lies clear of the other bands, so no split-off energy is given."]}, "run_times": {"this_property": ["r²SCAN single point, 2 runs (16 atoms): 11 s (24 k-points) and 14 s (72 k-points) on 4 vCPUs.", "r²SCAN single point with band energies (16 atoms, 24 k-points, bands at 58 k-points): 10 s on 16 vCPUs (AMD EPYC).", "r²SCAN single point with band energies, 2 runs (16 atoms, 24 k-points): 12 s (bands at 8 k-points) and 14 s (bands at 7 k-points) on 4 vCPUs (Intel Xeon).", "r²SCAN+SOC single point with band energies (16 atoms, 24 k-points, with a search for the band edges over many further k-points): 19 s on 16 vCPUs (AMD EPYC).", "Together these used 11 vCPU-minutes."]}}